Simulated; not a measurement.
{"formula": "MnPdPtIn", "space_group": "I-4m2", "property": "Bader charges", "method": {"name": "r²SCAN, with Bader's analysis of the density", "program": "our DFT code", "known_error": "In our tests on over 100 crystals, our DFT code's and VASP's mean charges of an element differed by 0.01 e in the median, and by about 0.3 e at most, in perchlorates, where our DFT code's match a calculation with all the electrons."}, "notes": ["A Bader charge is not an oxidation state: in a salt it's usually smaller, and in an alloy it also counts how the atoms share the space.", "Our own script averages the atoms' charges, and gives any maximum of the density on a bond between two like atoms of a non-metal or metalloid to those atoms.", "Electrons between the atoms, as in an electride, count as an atom's unless the density has a maximum there.", "The values leave out spin–orbit coupling.", "The remaining notes are on the crystal's structure and ground state.", "r²SCAN can give a metal moments that are too large, or that the real one lacks, and can choose the wrong order."], "caution": "The crystal's structure or ground state is in some doubt; see the notes after the results.", "structure": {"cell": {"a": 4.66, "c": 5.991}, "sites": [["Mn", "2a", 0, 0, 0], ["Pd", "2c", 0, 0.5, 0.25], ["Pt", "2d", 0, 0.5, 0.75], ["In", "2b", 0, 0, 0.5]], "relaxed_in": "r²SCAN", "starting_structure": "a calculated one from the Alexandria database"}, "values": {"mean_charges_e": {"Mn": 0.95, "Pd": -0.56, "Pt": -1.14, "In": 0.75}, "mean_basin_volumes_Å3": {"Mn": 11.2, "Pd": 17.7, "Pt": 21.3, "In": 14.8}}, "ground_state": {"method": "r²SCAN", "program": "our DFT code", "energy_above_hull_meV_per_atom": 59, "magnetic_order": "antiferromagnetic"}, "notes_on_the_results": {"notes": ["The remaining notes are on the crystal's structure and ground state.", "The crystal's relaxation began in space group F-43m with 4 atoms in the primitive cell, and didn't keep that symmetry.", "A non-collinear magnetic order, of which none was calculated, is likely to be lower."]}, "run_times": {"this_property": ["Our DFT code, r²SCAN single point with Bader charges (16 atoms, 864 k-points, spin-polarised): 68 s on 16 vCPUs (AMD EPYC)."]}}